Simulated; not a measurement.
{"formula": "Y2Ru5B4", "space_group": "Fmmm", "property": "plasma frequency and Fermi velocity", "method": {"name": "r²SCAN", "program": "The DFT code and BoltzTraP2 26.3.1", "known_error": "In our tests on 28 metals, its plasma frequencies missed the measured ones by 13% in the median and were mostly too high, most of all in the magnets Fe and FeSn, at 1.7 and 2.6 times the measured."}, "notes": ["BoltzTraP2 interpolated the bands from 1544 irreducible k-points. The sums over the Fermi surface are at 300 K, without spin–orbit coupling. The plasma frequency is Drude's, unscreened. All electrons are taken to have one mean free path λ, which isn't calculated. Correlations that make electrons heavier are left out."], "values": {"plasma_frequency_eV": 3.17, "rms_fermi_velocity_1e5_m_per_s": 2.95, "resistivity_times_mean_free_path_1e-16_ohm_m2": 15.7, "lowest_plasma_frequency_eV": 2.71, "highest_plasma_frequency_eV": 3.91, "resistivity_times_mean_free_path_along_best_axis_1e-16_ohm_m2": 11.9, "resistivity_times_mean_free_path_along_worst_axis_1e-16_ohm_m2": 18.8}, "structure": {"cell": {"a": 5.493, "b": 9.487, "c": 11.521}, "sites": [["Y", "8i", 0, 0, 0.3591], ["Ru", "4a", 0, 0, 0], ["Ru", "8e", 0.25, 0.25, 0], ["Ru", "8f", 0.25, 0.25, 0.25], ["B", "16m", 0, 0.1651, 0.1314]], "relaxed_in": "r²SCAN", "starting_structure": "a calculated one from the Alexandria database"}, "ground_state": {"method": "r²SCAN", "program": "dft", "energy_above_hull_meV_per_atom": 24, "magnetic_order": "none"}, "notes_on_the_results": {"notes": ["The plasma frequency is 3.91 eV along c, 2.75 along a and 2.71 along b, with a root mean square of 3.17. On their own k-mesh, these sums have 0.60 states per eV and atom at the Fermi level.", "The resistivity times λ is 11.9 × 10⁻¹⁶ Ω m² along c, 18.5 along a and 18.8 along b, with a harmonic mean of 15.7."]}, "run_times": {"this_property": ["r²SCAN single point with band energies, 8 runs (11 atoms, 7×7×7 k-mesh): from 7 s (bands at 96 k-points) to 17 s (bands at 772 k-points) on 16 vCPUs (AMD EPYC), summing to 1.9 min.", "BoltzTraP2, band interpolation and Boltzmann transport, 4 runs (11 atoms, 9 bands): from 5 s (96 irreducible k-points) to 15 s (1,544 irreducible k-points) on 4 vCPUs (AMD EPYC), summing to 32 s.", "Together these used 32 vCPU-minutes."]}}